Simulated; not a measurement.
{"formula": "V4CrGa4", "space_group": "I4/mmm", "property": "orbital make-up of the electronic states", "method": {"name": "r²SCAN, with Löwdin's projections of the states", "program": "our DFT code", "known_error": "In our tests on 61 crystals, our DFT code and VASP agreed within 0.05 eV on a centre and 1 point on a share nine times in ten, but another choice of orbitals often changes a share by 10 to 60% of itself, and typically moves a centre by 0.1 eV, or by 0.3 for an early metal's d and 0.7 for a metal's p."}, "notes": ["Our DFT code projects the states on free atoms' orbitals, made orthogonal by Löwdin's method, and our own script averages over energy, so counts and shares are approximate.", "A shell's centre is the mean energy of the middle 80% of its filled states, over all its element's atoms, and its marks are the means around their 10% and 90% points. Its count includes its share of the bonds, so a formally empty shell has one too.", "Energies are from the Fermi level, and states are counted down to −17 eV. A shell may have gaps between its marks, so its centre is a mean and needn't be a level. Weight in a distant band can pull a mark far out, and the centre too.", "Densities of states are of both spins, and are converged to about 5%, except beside narrow peaks and in dips. Those at the Fermi level are averaged over about 0.1 eV, so beside a steep edge they take in its tail.", "The rest of the states lies in shells that aren't named, such as most elements' outer s, or in no orbital, as between the atoms. Most metals' empty p shells aren't projected on, so their neighbours' counts and shares take in part of that weight.", "The remaining notes are on the crystal's structure and ground state.", "r²SCAN puts the magnetic metals Cr, Fe and Co too low in energy beside many of their compounds, so one that has been made can seem unstable, most of all where that element is among its competing phases.", "r²SCAN can give a metal moments that are too large, or that the real one lacks, and can choose the wrong order."], "caution": "The crystal's structure or ground state is in some doubt; see the notes after the results.", "values": {"filled_shells": {"V 3d": {"electrons_per_atom": 4.0, "centre_eV": -1.7, "lower_mark_eV": -3.7, "upper_mark_eV": -0.4}, "Cr 3d": {"electrons_per_atom": 5.1, "centre_eV": -1.94, "lower_mark_eV": -4.6, "upper_mark_eV": -0.5}, "Ga 4s": {"electrons_per_atom": 1.1, "centre_eV": -7.1, "lower_mark_eV": -10.2, "upper_mark_eV": -2.6}, "Ga 4p": {"electrons_per_atom": 2.4, "centre_eV": -3.81, "lower_mark_eV": -8.3, "upper_mark_eV": -1.1}}, "states_at_the_fermi_level_per_eV_per_atom": 0.57, "mean_states_per_eV_per_atom_in_ranges_from_the_fermi_level": {"−1.5 to 0 eV": 0.77, "−0.3 to 0 eV": 0.72, "0 to 0.3 eV": 0.53, "0 to 1.5 eV": 0.79}, "shares_at_the_fermi_level_percent": {"V 3d": 72, "Cr 3d": 14, "Ga 4p": 9, "Ga 4s": 2, "the rest": 3}, "states_at_the_fermi_level_per_eV_per_atom_of_its_element": {"V 3d": 0.92, "Cr 3d": 0.72, "Ga 4s": 0.023, "Ga 4p": 0.12}}, "structure": {"cell": {"a": 8.779, "c": 3.26}, "sites": [["V", "8i", 0.3381, 0, 0], ["Cr", "2a", 0, 0, 0], ["Ga", "8h", 0.3322, 0.3322, 0]], "relaxed_in": "r²SCAN", "starting_structure": "a calculated one from the Alexandria database"}, "ground_state": {"method": "r²SCAN", "program": "our DFT code", "energy_above_hull_meV_per_atom": 85, "magnetic_order": "antiferromagnetic"}, "notes_on_the_results": {"notes": ["Within 1.5 eV of the Fermi level the density of states, per eV and atom and averaged over about 0.1 eV, is highest (1.26) at the lower end of that range. Within 1.5 eV of the Fermi level it is lowest (0.44) at +0.30 eV.", "The remaining notes are on the crystal's structure and ground state.", "In its magnetic order, a distortion strains the crystal by up to 0.7% and shifts atoms by up to 0.04 Å, which is averaged out in the structure that is given."]}, "run_times": {"this_property": ["Our DFT code, r²SCAN single point with density of states (18 atoms, 6×6×6 k-mesh, 11×11×11 k-mesh for the density of states, spin-polarised): 2.9 min on 16 vCPUs (Intel Xeon)."]}}